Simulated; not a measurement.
{"formula": "CdZn(SCN)4", "space_group": "I-4", "property": "band gap", "method": {"name": "HSE06, without phonons or spin–orbit coupling, but for the values that name the coupling", "program": "dft", "known_error": "In our tests on crystals other than halides to which it gave 4 to 6 eV, HSE06 missed 14 measured band gaps by 0.4 eV on average, nearly always too narrow, and 28 edges of absorption by as much, either way."}, "notes": ["Coordinates of k are in the reciprocal axes of the conventional cell."], "values": {"band_gap_eV": 4.68, "gap_type": "indirect", "valence_top_at": "zone-boundary point k = (0.5, 0, 0.5)", "conduction_bottom_at": "Γ", "least_direct_gap_eV": 4.83, "least_direct_gap_at": "Γ", "band_gap_with_spin_orbit_eV": 4.68}, "structure": {"cell": {"a": 11.116, "c": 4.548}, "sites": [["Cd", "2a", 0, 0, 0], ["Zn", "2c", 0, 0.5, 0.25], ["C", "8g", 0.0734, 0.2753, 0.8849], ["N", "8g", 0.0441, 0.3611, 0.0131], ["S", "8g", 0.1179, 0.1571, 0.6993]], "relaxed_in": "r²SCAN", "starting_structure": "a measured one from the Crystallography Open Database"}, "ground_state": {"method": "r²SCAN", "program": "dft", "energy_above_hull_meV_per_atom": 271, "band_gap_eV": 3.93, "magnetic_order": "none"}, "notes_on_the_results": {"notes": ["Spin–orbit coupling doesn't change the gap in r²SCAN on this structure, and so is taken not to change HSE06's."]}, "run_times": {"this_property": ["HSE06 single point with band energies (14 atoms, 24 k-points, bands at 1 k-point): 13 s on 16 vCPUs (AMD EPYC).", "r²SCAN+SOC single point with band energies (14 atoms, 45 k-points, with a search for the band edges over many further k-points): 32 s on 16 vCPUs (AMD EPYC).", "Together these used 12 vCPU-minutes.", "Of these, the runs added for a study of the band edges with spin–orbit coupling (methods run: r²SCAN+SOC) used 8.5 vCPU-minutes.", "A calculation may also rest on runs that weren't added for it."]}}